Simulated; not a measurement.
{"formula": "ReTeSCl4", "space_group": "I-4", "property": "Bader charges", "method": {"name": "r²SCAN+rVV10, with Bader's analysis of the density", "program": "our DFT code", "known_error": "In our tests on over 100 crystals, our DFT code's and VASP's mean charges of an element differed by 0.01 e in the median, and by about 0.3 e at most, in perchlorates, where our DFT code's match a calculation with all the electrons."}, "notes": ["Sites are numbered by element in the order of the structure's list, and are given only where an element's atoms differ by 0.05 e or more.", "A Bader charge is not an oxidation state: in a salt it's usually smaller, and in an alloy it also counts how the atoms share the space.", "Our own script averages the atoms' charges, and gives any maximum of the density on a bond between two like atoms of a non-metal or metalloid to those atoms.", "The values leave out spin–orbit coupling.", "The remaining notes are on the crystal's structure and ground state.", "In a crystal of molecules, the gap in r²SCAN+rVV10 was typically 35 to 45% narrower than by G₀W₀ in our tests.", "With spin–orbit coupling a gap in r²SCAN+rVV10 is usually too narrow, so it needn't be nearer the real one than the gap without."], "structure": {"cell": {"a": 10.836, "c": 13}, "sites": [["Re", "8g", 0.0246, 0.1218, 0.0752], ["Te", "8g", 0.1892, 0.3006, 0.133], ["S", "8g", 0.0341, 0.1691, 0.9025], ["Cl", "8g", 0.0469, 0.1461, 0.2623], ["Cl", "8g", 0.0719, 0.6741, 0.0906], ["Cl", "8g", 0.1098, 0.7681, 0.5182], ["Cl", "8g", 0.13, 0.3073, 0.6796]], "relaxed_in": "r²SCAN+rVV10", "starting_structure": "a calculated one from the Materials Project"}, "values": {"mean_charges_e": {"Re": 1.13, "Te": 1.23, "S": -0.41, "Cl": -0.49}, "charges_of_unlike_sites_e": {"Cl1": -0.52, "Cl2": -0.53, "Cl3": -0.44, "Cl4": -0.45}, "mean_basin_volumes_Å3": {"Re": 13.2, "Te": 24.5, "S": 21.7, "Cl": 30.9}}, "ground_state": {"method": "r²SCAN+rVV10", "program": "our DFT code", "energy_above_hull_meV_per_atom": 0, "magnetic_order": "none"}, "notes_on_the_results": {"notes": ["The basins leave out 4% of the cell, where the density is under 0.001 electrons per bohr³."]}, "run_times": {"this_property": ["Our DFT code, r²SCAN+rVV10 single point with Bader charges (28 atoms, 4×4×4 k-mesh): 27 s on 16 vCPUs (AMD EPYC)."]}}